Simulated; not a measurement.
{"formula": "V4InGaC2", "space_group": "P-6m2", "property": "plasma frequency and Fermi velocity", "method": {"name": "r²SCAN", "program": "The DFT code and BoltzTraP2 26.3.1", "known_error": "In our tests on 28 metals, its plasma frequencies missed the measured ones by 13% in the median and were mostly too high, most of all in the magnets Fe and FeSn, at 1.7 and 2.6 times the measured."}, "notes": ["BoltzTraP2 interpolated the bands from 156 irreducible k-points. The sums over the Fermi surface are at 300 K, without spin–orbit coupling. The plasma frequency is Drude's, unscreened. All electrons are taken to have one mean free path λ, which isn't calculated. Correlations that make electrons heavier are left out."], "values": {"plasma_frequency_eV": 3.63, "rms_fermi_velocity_1e5_m_per_s": 3.21, "resistivity_times_mean_free_path_1e-16_ohm_m2": 13.1, "lowest_plasma_frequency_eV": 2.54, "highest_plasma_frequency_eV": 4.07, "resistivity_times_mean_free_path_along_best_axis_1e-16_ohm_m2": 10.8, "resistivity_times_mean_free_path_along_worst_axis_1e-16_ohm_m2": 22.8}, "structure": {"cell": {"a": 2.966, "c": 13.139}, "sites": [["V", "2g", 0, 0, 0.3418], ["V", "2h", "1/3", "2/3", 0.1788], ["In", "1a", 0, 0, 0], ["Ga", "1d", "1/3", "2/3", 0.5], ["C", "2i", "2/3", "1/3", 0.2594]], "relaxed_in": "r²SCAN", "starting_structure": "a calculated one, made by putting other elements into a structure from the Materials Project or the Crystallography Open Database and relaxing it with the learned potential PET-OMat"}, "ground_state": {"method": "r²SCAN", "program": "dft", "energy_above_hull_meV_per_atom": 6, "magnetic_order": "none"}, "notes_on_the_results": {"notes": ["The plasma frequency is 4.07 eV in the ab plane and 2.54 along c, with a root mean square of 3.63. On their own k-mesh, these sums have 0.61 states per eV and atom at the Fermi level.", "The resistivity times λ is 10.8 × 10⁻¹⁶ Ω m² in the ab plane and 22.8 along c, with a harmonic mean of 13.1."]}, "run_times": {"this_property": ["r²SCAN single point with band energies, 2 runs (8 atoms, 507 k-points): 18 s (bands at 90 k-points) and 21 s (bands at 156 k-points) on 4 vCPUs (AMD EPYC).", "r²SCAN single point with band energies (8 atoms, 507 k-points, bands at 320 k-points): 12 s on 16 vCPUs (AMD EPYC).", "BoltzTraP2, band interpolation and Boltzmann transport, 2 runs (8 atoms, 10 bands): 4 s (90 irreducible k-points) and 4 s (156 irreducible k-points) on 4 vCPUs (AMD EPYC).", "Together these used 6.3 vCPU-minutes."]}}